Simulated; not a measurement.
{"formula": "Ta6S", "space_group": "C2/c", "property": "relaxed structure and formation energy", "method": {"name": "r²SCAN", "program": "our DFT code", "known_error": "On alloys and other crystals with few anions or none in our tests, it missed measured formation enthalpies by 0.05 eV per atom and volumes by 1.5% on average. Its competing phases and elements may have used any of our builds. Put on one zero, their energies agreed within 0.13 meV per atom in nine of ten, but about one magnetic run in fifty ended in another state."}, "notes": ["A learned potential took the relaxation's first steps, and DFT finished it. No distortion of lower symmetry was looked for, except any that an order of spins or orbitals brings, so the crystal may be unstable against one.", "The values with spin–orbit coupling rest on a further run, with no atom moved. All the others leave it out. In our tests on six compounds, our DFT code and VASP differed by 0.01 eV per atom on average in the coupling's effect on the formation energy.", "The hull is built from a list of measured and predicted phases of these elements, in the same method. Most of those were relaxed by a learned potential and then loosely by DFT, which in a few left the potential's cell as it was.", "In our tests the cohesive energies of 22 transition metals missed by 0.4 eV per atom on average, and a compound carries its elements' errors in proportion.", "The states at the Fermi level are averaged over about 0.1 eV.", "A label such as Ta1 counts that element's sites, in the structure's order.", "The formation energy is relative to bcc Ta and orthorhombic S₈."], "values": {"formation_energy_eV_per_atom": -0.322, "energy_above_hull_meV_per_atom": 0, "cohesive_energy_eV_per_atom": 7.56, "band_gap_eV": 0.0, "states_at_fermi_level_per_eV_per_atom": 0.55, "unenhanced_sommerfeld_coefficient_mJ_per_K2_per_mol_of_atoms": 1.3, "density_g_per_cm3": 15.14, "volume_Å3_per_atom": 17.51, "magnetic_order": "none", "formation_energy_with_spin_orbit_eV_per_atom": -0.332, "band_gap_with_spin_orbit_eV": 0.0, "states_at_fermi_level_with_spin_orbit_per_eV_per_atom": 0.54, "dimensions_of_bonding": 3, "is_polar": false, "nearest_neighbours_Å": {"Ta–S": 2.45, "Ta–Ta": 2.64}, "neighbours": {"Ta1": "1 S at 2.49 Å and 14 Ta at 2.88 to 3.68 Å", "Ta2": "2 S at 2.45 and 2.56 Å (105° apart) and 12 Ta (11 at 2.88 to 3.23 and 1 at 3.68 Å)", "Ta3": "1 S at 2.48 Å and 13 Ta at 2.72 to 3.50 Å", "Ta4": "3 S (1 at 2.54, 1 at 3.24 and 1 at 3.53 Å) and 13 Ta at 2.96 to 3.54 Å [1 more S at 4.04 Å]", "Ta5": "2 S at 2.46 and 2.48 Å (107° apart) and 11 Ta at 2.80 to 3.16 Å", "Ta6": "12 Ta at 2.64 to 3.01 Å [icosahedron]", "S": "8 Ta (7 at 2.45 to 2.56 and 1 at 3.24 Å)"}, "lowest_mixture_of_other_formulas": [{"formula": "Ta", "space_group": "P-42_1m", "share_of_atoms": 0.643, "formation_energy_eV_per_atom": -0.01, "lies_below_the_elements_reference": true, "structure_is_from": "the Materials Project"}, {"formula": "Ta3S2", "space_group": "Aem2", "share_of_atoms": 0.357, "formation_energy_eV_per_atom": -0.88, "structure_is_from": "the Materials Project"}], "energy_above_that_mixture_meV_per_atom": -1}, "measured": ["Measured at an unlisted temperature: a = 14.158 Å, b = 5.284 Å, c = 14.789 Å and β = 118.01° (Franzen and Smeggil, Acta Crystallographica B 26, 125, 1970; COD 2106313). The relaxed volume is 0.4% larger. In the measured cell, the relaxed fractional coordinates put every atom within 0.03 Å of its measured place.", "Measured: density 15.21 g/cm³ (directly measured density).", "Measured: density 15.18 g/cm³ (X-ray density).", "Measured: volume 17.44 Å³/atom (diffraction)."], "structure": {"cell": {"a": 14.2, "b": 5.275, "c": 14.835, "beta": 118.08}, "sites": [["Ta", "8f", 0.0363, 0.1476, 0.1742], ["Ta", "8f", 0.0631, 0.3369, 0.5943], ["Ta", "8f", 0.106, 0.319, 0.8174], ["Ta", "8f", 0.1609, 0.1595, 0.0459], ["Ta", "8f", 0.2111, 0.1478, 0.3969], ["Ta", "8f", 0.2477, 0.4076, 0.2518], ["S", "8f", 0.1089, 0.4138, 0.4565]], "relaxed_in": "r²SCAN", "before_relaxation": {"source": "a measured one from the Crystallography Open Database", "space_group": "C2/c", "cell": {"a": 14.158, "b": 5.284, "c": 14.789, "beta": 118.01}, "sites": [["Ta", "8f", 0.0358, 0.146, 0.174], ["Ta", "8f", 0.0636, 0.3372, 0.5949], ["Ta", "8f", 0.1063, 0.3202, 0.8173], ["Ta", "8f", 0.1599, 0.1568, 0.0453], ["Ta", "8f", 0.2111, 0.1475, 0.3969], ["Ta", "8f", 0.248, 0.4067, 0.2518], ["S", "8f", 0.108, 0.4189, 0.4563]]}}, "notes_on_the_results": {"notes": ["Through their 1 to 3 S, Ta1 to Ta5 each share edges with 0 to 4 Ta, and corners with 8 to 16 Ta (Ta–S–Ta 56 to 152°).", "Another structure of this formula, a measured one (COD 1530057) in space group P-1, is level with the crystal, and has nearly the same volume.", "The relaxed crystal is itself among the listed phases, one from the Materials Project, and the Materials Project or the COD lists a sample in its space group.", "No lower state came from starting with parallel spins."]}, "run_times": {"relaxation_and_ground_state": ["The learned potential PET-MAD, first guess at the structure, which DFT may not use (28 atoms): 13 s on 4 vCPUs (Intel Xeon).", "Our DFT code, r²SCAN single point, 5 runs (28 atoms): from 12 s (25 k-points, spin-polarised) to 34 s (240 k-points) on 16 vCPUs (AMD EPYC), summing to 1.9 min.", "Our DFT code, r²SCAN relaxation (28 atoms, 100 k-points, 6 steps): 30 s on 16 vCPUs (AMD EPYC).", "Our DFT code, r²SCAN single point with band energies (28 atoms, 120 k-points, bands at 152 k-points): 59 s on 16 vCPUs (AMD EPYC).", "Our DFT code, r²SCAN single point with density of states (28 atoms, 40 k-points, 320-point k-mesh for the density of states): 27 s on 16 vCPUs (AMD EPYC).", "Our DFT code, r²SCAN+SOC single point with density of states (28 atoms, 40 k-points, 320-point k-mesh for the density of states): 91 s on 16 vCPUs (AMD EPYC).", "Together these used 87 vCPU-minutes."]}}